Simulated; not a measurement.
{"material": "amorphous SiO₂/largely crystalline HfO₂ with an oxide layer of Sc, at 10.9×10¹⁴ cations/cm²", "family": "thinner and thicker dipole layers between amorphous silica and largely crystalline hafnia", "design": {"dopant": "Sc", "codopant": null, "share": 50, "cations": 12}, "added_cations_1e14_per_cm2": {"Sc": 10.88}, "method": "Learned potentials made this structure. NEP89 quenched the two films, and PET-MAD relaxed them, and then, with every mass set to 25 u, melted the middle of the stack at 5000 K, held it at 3200 K for 4.5 ps, cooled it to 1400 K in 9 ps and then to 100 K, and relaxed it. r²SCAN at 500 eV (PAW, Γ point, dipole correction) then relaxed it for up to 12 steps, towards 0.12 eV/Å. Atoms tagged 0 stayed where the potentials put them, and those tagged 2 moved as one body. The undoped stacks' and crystalline oxides' values were calculated beforehand in the DFT code, with the same PAW files. A threshold shift is the vacuum step of a blank, which is the same stack with a layer of HfO₂, less this stack's. The blank's layer has as many cations as this one. What HSE06 adds to the blank is taken from a blank with eight. No cell was tested for whether bonds still join the silica to the hafnia.", "check_against_measurements": "At this dose the method failed its check. With La, Al and Y, mean shifts from the blank were 0.37 V off, where predicting no shift gives 0.29, though the three came out in the measured order. From the stack with no layer, which wasn't the check's zero, they were 0.20 V off. The measured values were interpolated or scaled from other doses, and the other elements and quantities are unchecked at this one. Measured with Sc alone, in other stacks: −0.05 V for a whole film of its oxide, with fixed charge taken out (Adachi et al., ECS Transactions 11(4), 157, 2007).", "limits": "There is no silicon channel, gate metal or fixed charge, and the layer was put at the interface by hand. The potentials have no explicit long-range electrostatics. PET-MAD's energies favour large dipoles more than r²SCAN's do, so it probably exaggerates differences between layers. The slab's free faces can set its gap. The melt's height is fixed by an assumed volume for each oxide, which the added thickness mostly repeats.", "note": "This is one small glass. Its step scatters from glass to glass by 0.6 to 1.2 V, depending on the layer, so only the mean of many is a prediction. A state's shares are as the DFT code divides it among the atoms, and another division would give other shares.", "zero_of_the_shifts": "The blank only adds HfO₂ to HfO₂, which should shift nothing, yet its vacuum step lies 0.41 ± 0.05 V from that of the stack with no layer, for an unknown cause. So the zero of these shifts is unsure by about that much, and those from the blank were mostly more negative than the measured ones. This layer's mean shift is negative from the blank and positive from the stack with no layer, so the calculation doesn't show which way it moves a threshold.", "threshold_shift_of_all_cells_V": {"mean": -0.152, "standard_error": 0.078, "cells": 127, "mean_from_the_stack_with_no_layer": 0.263}, "r2SCAN": {"vacuum_step_hafnia_less_silica_eV": -0.416, "slab_gap_eV": 4.357, "highest_filled_state_shares": {"Si": 0.0, "O": 0.95, "Hf": 0.04, "Sc": 0.01}, "lowest_empty_state_shares": {"Si": 0.01, "O": 0.3, "Hf": 0.17, "Sc": 0.52}, "threshold_shift_V": -0.324, "largest_force_left_eV_per_angstrom": 0.085, "dopants": {"Sc": {"effective_coordination_number": 4.95, "oxygen_bond_angstrom": 2.094, "share_of_its_oxygens_on_Si": 0.48, "share_of_its_oxygens_on_Hf": 0.6}}, "Si_O_Si_bridges": 38, "oxygens_on_one_Si": 20, "O_O_bonds": 0}, "structure_from_the_learned_potentials": {"cell_angstrom": [10.5, 10.5, 31.0], "elements": "Si O O Si Si Si Si O O Si Si O Si O O O O O O Si O O Si O O O O Si O Si O Si O O O O O O Si O O O Si O Si O Si Si O Si O Si Si O O Si O O O O O O O Si O Si O O O O O O O O O O Hf O O O O O O Hf Hf O Hf Hf Hf Hf O Hf O O Hf Hf Hf O O O O O O Hf Hf O O O O O O O Hf O O Hf O O O O O Hf O Hf O O O O O O O Hf O Hf O Hf Hf O O O Hf O Hf Hf O Sc Sc Sc O O Sc Sc Sc O Sc O Sc O O O O O Sc O O Sc O O O O O Sc Sc O", "tags": "111001111100101010001101100110101000101010111000011100101001101101110101111211211211111112111211211121221121112122111221211122121221121121112211111111111111111111111111111111", "positions_angstrom": [[3.021, 0.964, 13.652], [6.777, 4.653, 12.893], [3.206, 0.158, 12.223], [3.596, 3.694, 6.744], [5.059, 10.08, 8.564], [8.183, 4.215, 12.202], [1.698, 5.362, 12.73], [8.733, 3.203, 13.338], [0.534, 1.816, 11.09], [5.121, 6.292, 15.736], [6.963, 6.134, 8.331], [6.933, 4.547, 8.622], [10.07, 0.483, 11.254], [4.485, 0.013, 5.353], [9.731, 0.175, 15.374], [4.47, 0.942, 7.867], [3.594, 2.456, 13.785], [0.477, 1.61, 8.011], [4.698, 9.013, 7.416], [1.615, 8.083, 7.202], [4.664, 5.03, 10.622], [10.28, 5.861, 9.48], [4.222, 6.594, 6.696], [9.289, 5.386, 11.997], [8.096, 3.539, 10.761], [10.227, 4.294, 7.353], [6.672, 10.283, 8.73], [4.467, 9.795, 11.636], [5.72, 7.448, 14.742], [5.058, 1.201, 6.35], [1.113, 5.024, 14.214], [3.952, 9.093, 5.952], [9.901, 10.401, 9.792], [4.401, 7.62, 5.416], [2.312, 8.982, 5.993], [0.42, 6.954, 7.13], [5.418, 4.781, 15.166], [8.428, 6.353, 7.628], [4.376, 3.613, 9.882], [5.656, 6.439, 7.439], [0.1, 10.038, 12.412], [4.059, 3.789, 8.291], [7.319, 10.273, 12.288], [5.749, 6.46, 17.224], [7.165, 3.226, 9.505], [4.502, 2.638, 5.9], [7.608, 0.792, 7.831], [0.862, 3.185, 7.828], [8.03, 2.126, 8.703], [7.685, 7.749, 10.961], [3.306, 5.506, 12.993], [10.154, 6.348, 11.015], [9.959, 5.845, 7.869], [2.048, 3.235, 6.728], [8.566, 0.858, 12.018], [10.395, 0.1, 8.264], [6.947, 7.03, 9.699], [1.39, 3.783, 9.254], [3.802, 5.15, 6.095], [4.426, 9.838, 10.012], [3.204, 2.692, 10.599], [8.996, 0.065, 7.402], [1.05, 6.576, 11.844], [2.538, 2.52, 17.163], [0.916, 9.347, 8.003], [1.615, 3.013, 10.683], [5.722, 2.676, 9.97], [7.393, 9.324, 11.0], [6.688, 1.162, 6.515], [9.304, 7.71, 10.919], [2.917, 7.122, 7.611], [7.109, 7.108, 12.321], [1.469, 0.831, 21.253], [0.538, 5.952, 20.622], [9.251, 7.557, 18.55], [6.812, 0.314, 25.647], [0.063, 4.606, 15.939], [2.241, 3.806, 16.235], [8.742, 6.091, 24.007], [2.874, 5.844, 18.577], [6.998, 9.674, 19.259], [10.006, 4.05, 23.265], [8.586, 4.82, 19.013], [9.81, 1.411, 17.067], [2.465, 7.088, 20.383], [6.319, 6.155, 22.766], [2.313, 7.128, 17.119], [5.495, 6.685, 20.981], [0.18, 2.413, 22.189], [5.34, 5.891, 24.516], [3.702, 5.431, 20.904], [5.634, 2.424, 22.733], [6.648, 8.492, 21.608], [3.652, 9.482, 24.475], [8.308, 8.365, 20.045], [10.42, 6.016, 22.664], [7.678, 7.669, 23.3], [3.816, 8.544, 17.115], [2.394, 0.072, 18.806], [1.549, 8.086, 18.798], [6.724, 4.892, 25.49], [8.517, 5.11, 15.864], [0.444, 7.592, 23.77], [5.572, 9.933, 24.456], [5.988, 10.453, 20.813], [1.243, 8.498, 21.267], [7.486, 2.757, 23.557], [3.699, 7.563, 22.188], [9.409, 2.931, 20.628], [4.048, 0.16, 21.628], [2.064, 2.554, 23.391], [7.97, 7.836, 16.333], [2.816, 0.626, 23.219], [6.138, 7.961, 24.627], [3.495, 6.236, 15.704], [10.489, 4.297, 19.594], [4.134, 2.814, 21.281], [6.457, 0.346, 22.839], [4.698, 4.178, 23.493], [0.111, 3.507, 17.773], [3.585, 6.622, 25.018], [2.936, 4.134, 22.394], [6.63, 2.102, 15.495], [0.801, 9.753, 19.678], [8.62, 9.348, 23.918], [9.964, 0.882, 23.362], [6.057, 4.75, 20.313], [8.977, 2.478, 25.596], [7.986, 1.889, 18.032], [1.913, 5.717, 22.984], [4.532, 1.368, 24.043], [6.004, 1.489, 17.22], [4.945, 0.717, 19.212], [8.254, 1.006, 24.477], [0.433, 6.395, 16.776], [10.288, 9.34, 22.683], [8.378, 4.133, 24.692], [6.83, 7.068, 19.403], [9.526, 9.897, 20.817], [6.663, 1.909, 20.946], [2.535, 7.75, 23.774], [1.531, 9.681, 23.523], [7.338, 3.305, 19.572], [3.227, 1.344, 20.07], [1.426, 8.891, 16.07], [5.559, 9.521, 14.769], [7.857, 6.269, 17.659], [0.58, 9.426, 14.247], [5.733, 0.206, 12.324], [1.398, 1.387, 16.93], [3.455, 4.215, 14.638], [2.862, 10.242, 16.699], [5.132, 6.233, 12.127], [4.358, 7.924, 19.754], [4.276, 4.417, 19.19], [10.068, 10.129, 18.072], [5.55, 8.436, 18.147], [5.762, 3.286, 18.261], [1.436, 0.989, 14.048], [5.908, 10.027, 16.635], [1.347, 4.03, 11.886], [3.899, 1.692, 16.758], [9.877, 8.393, 16.755], [9.864, 7.943, 14.547], [2.846, 2.937, 18.734], [7.982, 7.58, 14.323], [1.425, 3.542, 21.013], [7.43, 9.545, 13.756], [4.571, 8.263, 12.116], [9.131, 7.506, 21.816], [3.707, 10.366, 14.713], [7.273, 3.797, 14.8], [9.962, 1.623, 13.907], [9.814, 2.732, 15.501]]}, "structure_after_r2SCAN": {"cell_angstrom": [10.5, 10.5, 31.0], "elements": "Si O O Si Si Si Si O O Si Si O Si O O O O O O Si O O Si O O O O Si O Si O Si O O O O O O Si O O O Si O Si O Si Si O Si O Si Si O O Si O O O O O O O Si O Si O O O O O O O O O O Hf O O O O O O Hf Hf O Hf Hf Hf Hf O Hf O O Hf Hf Hf O O O O O O Hf Hf O O O O O O O Hf O O Hf O O O O O Hf O Hf O O O O O O O Hf O Hf O Hf Hf O O O Hf O Hf Hf O Sc Sc Sc O O Sc Sc Sc O Sc O Sc O O O O O Sc O O Sc O O O O O Sc Sc O", "tags": "111001111100101010001101100110101000101010111000011100101001101101110101111211211211111112111211211121221121112122111221211122121221121121112211111111111111111111111111111111", "positions_angstrom": [[3.169, 1.103, 13.614], [6.851, 4.735, 12.813], [3.303, 0.233, 12.216], [3.596, 3.694, 6.744], [5.059, 10.08, 8.564], [8.263, 4.285, 12.155], [1.835, 5.469, 12.666], [8.814, 3.287, 13.3], [0.574, 1.9, 11.125], [5.312, 6.436, 15.711], [6.963, 6.134, 8.331], [6.933, 4.547, 8.622], [10.114, 0.563, 11.246], [4.485, 0.013, 5.353], [9.919, 0.323, 15.347], [4.47, 0.942, 7.867], [3.742, 2.598, 13.72], [0.477, 1.61, 8.011], [4.698, 9.013, 7.416], [1.615, 8.083, 7.202], [4.735, 5.063, 10.566], [10.324, 5.858, 9.46], [4.222, 6.594, 6.696], [9.385, 5.447, 11.977], [8.176, 3.601, 10.717], [10.227, 4.294, 7.353], [6.672, 10.283, 8.73], [4.541, 9.843, 11.632], [5.922, 7.599, 14.746], [5.058, 1.201, 6.35], [1.278, 5.197, 14.169], [3.952, 9.093, 5.952], [9.957, 10.439, 9.801], [4.401, 7.62, 5.416], [2.312, 8.982, 5.993], [0.42, 6.954, 7.13], [5.594, 4.93, 15.123], [8.428, 6.353, 7.628], [4.42, 3.632, 9.874], [5.656, 6.439, 7.439], [0.149, 10.136, 12.411], [4.059, 3.789, 8.291], [7.404, 10.347, 12.235], [5.953, 6.586, 17.194], [7.196, 3.239, 9.51], [4.502, 2.638, 5.9], [7.608, 0.792, 7.831], [0.862, 3.185, 7.828], [8.03, 2.126, 8.703], [7.771, 7.797, 10.935], [3.443, 5.63, 12.915], [10.234, 6.394, 10.974], [9.959, 5.845, 7.869], [2.048, 3.235, 6.728], [8.612, 0.952, 11.944], [10.395, 0.1, 8.264], [6.976, 7.03, 9.716], [1.39, 3.783, 9.254], [3.802, 5.15, 6.095], [4.431, 9.839, 10.009], [3.247, 2.727, 10.598], [8.996, 0.065, 7.402], [1.153, 6.646, 11.753], [2.772, 2.688, 17.106], [0.916, 9.347, 8.003], [1.667, 3.066, 10.688], [5.759, 2.688, 9.986], [7.484, 9.372, 10.965], [6.688, 1.162, 6.515], [9.386, 7.755, 10.84], [2.917, 7.122, 7.611], [7.24, 7.194, 12.324], [1.73, 1.026, 21.21], [0.783, 6.134, 20.579], [9.495, 7.754, 18.505], [7.068, 0.511, 25.595], [0.258, 4.773, 15.905], [2.451, 3.975, 16.185], [8.998, 6.288, 23.954], [3.087, 5.994, 18.54], [7.237, 9.848, 19.199], [10.262, 4.247, 23.213], [8.848, 5.005, 18.96], [10.042, 1.587, 17.013], [2.708, 7.267, 20.339], [6.575, 6.352, 22.709], [2.524, 7.279, 17.081], [5.752, 6.864, 20.928], [0.44, 2.614, 22.148], [5.596, 6.088, 24.464], [3.968, 5.63, 20.865], [5.884, 2.624, 22.671], [6.907, 8.682, 21.55], [3.908, 9.679, 24.422], [8.553, 8.552, 20.004], [10.669, 6.216, 22.628], [7.934, 7.866, 23.248], [4.036, 8.698, 17.056], [2.632, 0.266, 18.761], [1.811, 8.268, 18.751], [6.98, 5.089, 25.438], [8.703, 5.269, 15.806], [0.7, 7.789, 23.718], [5.828, 10.13, 24.404], [6.25, 10.652, 20.76], [1.503, 8.688, 21.219], [7.742, 2.954, 23.505], [3.953, 7.762, 22.137], [9.67, 3.127, 20.58], [4.32, 0.388, 21.583], [2.32, 2.751, 23.339], [8.17, 8.014, 16.316], [3.072, 0.823, 23.167], [6.394, 8.158, 24.574], [3.688, 6.392, 15.646], [10.752, 4.484, 19.543], [4.384, 3.03, 21.199], [6.713, 0.543, 22.787], [4.954, 4.375, 23.441], [0.324, 3.665, 17.726], [3.841, 6.819, 24.966], [3.191, 4.334, 22.346], [6.843, 2.25, 15.474], [1.052, 9.926, 19.627], [8.876, 9.545, 23.866], [10.22, 1.079, 23.31], [6.322, 4.923, 20.279], [9.233, 2.675, 25.544], [8.219, 2.065, 17.989], [2.169, 5.914, 22.932], [4.788, 1.565, 23.991], [6.231, 1.648, 17.205], [5.19, 0.907, 19.169], [8.51, 1.204, 24.425], [0.635, 6.559, 16.745], [10.547, 9.542, 22.642], [8.634, 4.33, 24.639], [7.085, 7.245, 19.347], [9.78, 10.079, 20.765], [6.92, 2.104, 20.893], [2.791, 7.947, 23.722], [1.787, 9.878, 23.47], [7.598, 3.489, 19.514], [3.468, 1.533, 20.022], [1.633, 9.048, 16.035], [5.713, 9.658, 14.752], [8.085, 6.441, 17.625], [0.782, 9.564, 14.212], [5.819, 0.265, 12.266], [1.626, 1.562, 16.87], [3.635, 4.368, 14.581], [3.075, 10.403, 16.676], [5.274, 6.289, 12.043], [4.606, 8.091, 19.693], [4.517, 4.577, 19.168], [10.329, 10.327, 18.027], [5.788, 8.593, 18.093], [6.0, 3.465, 18.227], [1.586, 1.123, 13.994], [6.094, 10.196, 16.596], [1.457, 4.112, 11.878], [4.131, 1.863, 16.711], [10.083, 8.594, 16.718], [10.04, 8.105, 14.515], [3.073, 3.11, 18.675], [8.156, 7.714, 14.314], [1.689, 3.734, 20.959], [7.554, 9.663, 13.715], [4.674, 8.32, 12.124], [9.384, 7.694, 21.766], [3.873, 10.532, 14.687], [7.423, 3.951, 14.765], [10.115, 1.747, 13.863], [10.067, 2.897, 15.425]]}, "run_times": ["melt and quench of 2 cells with the learned potential PET-MAD, 64 runs (174 atoms): 2,165 to 7,647 s each on 4 vCPUs (AMD EPYC, Intel Xeon).", "r²SCAN relaxation, 128 runs (174 atoms): 92 to 1,336 s each on 16 vCPUs (AMD EPYC, Intel Xeon).", "HSE06 single point, 4 runs (174 atoms): 486 to 856 s each on 16 vCPUs (AMD EPYC, Intel Xeon)."]}